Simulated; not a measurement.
{"material": "GaS on Mo₀.₇₅W₀.₂₅Se₂", "family": "stacked monolayers of unlike semiconductors", "design": {"first": "Mo0.75W0.25Se2", "second": "GaS"}, "what": "The band offsets of one monolayer on another. The barrier for an electron is the second sheet's conduction edge less the first's, and for a hole the first's valence edge less the second's. Where a sheet's two faces are of different elements, the one named last faces the other sheet. A polar sheet's free structure may be given either way up. No sheet's stability was tested. Structures are Cartesian, in Å.", "method": "Each free sheet is relaxed in r²SCAN+rVV10 within its structure type, after a rough relaxation in PBEsol. Its band edges against the vacuum are HSE06's, with r²SCAN's shift by spin–orbit coupling. A slightly strained common cell, relaxed in r²SCAN+rVV10, adds the dipole that joining makes. It stands for a twisted or incommensurate stack, on which the spacing and binding depend. The sheets' mixing of states and screening of each other are left out, as are excitons, and an alloy is one ordered cell. All is in VASP, without spin polarisation.", "check_against_measurements": {"summary": "No barrier for electrons was scored against a measurement in this family. Five between dichalcogenides of Mo, W or Pt were missed by 0.07 eV on average (Baranowski 2017, Li 2021, Catanzaro 2023, Zhao 2024, Zhang 2025). The one that was found for another sheet, from MoS₂ into BN, is converted from two measurements for holes that disagree (Xing 2020, Huberich 2026), and the calculation is 1.3 eV under their mean. The barrier for holes failed its check, mostly through doubtful measurements that it missed by up to 2.8 eV, as from WSe₂ into SnS₂ (Zribi 2019). It was 0.4 to 0.5 eV too small into BN from three dichalcogenides (Ulstrup 2019, Sushko 2020, Magorrian 2022), and 0.4 too large from MoSe₂ into PbI₂ (Xiao 2020). From WS₂ into GaS it is 0.97 eV, against 0.58 for stoichiometric GaS and 0.92 for a sulphur-poor film (Lu 2021). The least change below is a guess from those misses. No binding energy was checked.", "properties": {"barrier for electrons": {"bar": "unchecked", "least_change_taken_as_resolved": "0.6 eV"}}, "failed": {"barrier for holes": "an error in a change of 1.12 eV, against a bar of 0.35 and 1.07 for predicting no change, mostly through three doubtful measurements among nine"}}, "caution": "Some of these results are doubtful; see the notes after them.", "first": {"name": "Mo0.75W0.25Se2", "formula": "Mo3WSe8", "structure_type": "trigonal prisms, with the metals ordered in a 2×2 cell", "edges_against_the_facing_vacuum_eV": {"r2SCAN": {"valence": -5.492, "conduction": -3.923}, "HSE06": {"valence": -5.688, "conduction": -3.773}, "HSE06_with_spin_orbit_shift": {"valence": -5.556, "conduction": -3.78}}, "edges_in_this_cell's_zone": ["K", "K"], "gap_eV": 1.776, "least_direct_gap_eV": 1.776, "vacuum_rise_from_far_to_facing_side_eV": -0.0, "before_relaxing": {"symbols": ["Se", "Mo", "Se", "Se", "Mo", "Se", "Se", "Mo", "Se", "Se", "W", "Se"], "cell": [[6.7072, 0.0, 0.0], [-3.3536, 5.808606, 0.0], [0.0, 0.0, 17.349461]], "positions": [[-0.0, 1.936202, 7.0], [0.0, 0.0, 8.674731], [-0.0, 1.936202, 10.349461], [-1.6768, 4.840505, 7.0], [-1.6768, 2.904303, 8.674731], [-1.6768, 4.840505, 10.349461], [3.3536, 1.936202, 7.0], [3.3536, 0.0, 8.674731], [3.3536, 1.936202, 10.349461], [1.6768, 4.840505, 7.0], [1.6768, 2.904303, 8.674731], [1.6768, 4.840505, 10.349461]]}, "relaxed": {"symbols": ["Se", "Mo", "Se", "Se", "Mo", "Se", "Se", "Mo", "Se", "Se", "W", "Se"], "cell": [[6.615529, 0.0, 0.0], [-3.307764, 5.729216, 0.0], [0.0, 0.0, 17.323961]], "positions": [[0.001049, 1.910344, 7.00189], [-3.303195, 5.726578, 8.661981], [0.001049, 1.910344, 10.322072], [-1.653882, 4.774347, 7.0], [-1.653882, 2.869885, 8.661981], [-1.653882, 4.774347, 10.323961], [3.306716, 1.910344, 7.00189], [-0.00457, 5.726578, 8.661981], [3.306716, 1.910344, 10.322072], [1.653882, 4.773136, 7.00189], [1.653882, 2.864608, 8.661981], [1.653882, 4.773136, 10.322072]]}}, "second": {"name": "GaS", "formula": "GaS", "structure_type": "like GaSe, with pairs of bonded cations", "edges_against_the_facing_vacuum_eV": {"r2SCAN": {"valence": -6.477, "conduction": -3.628}, "HSE06": {"valence": -6.811, "conduction": -3.51}, "HSE06_with_spin_orbit_shift": {"valence": -6.807, "conduction": -3.509}}, "edges_in_this_cell's_zone": ["0.34 Å⁻¹ from Γ", "M"], "gap_eV": 3.297, "least_direct_gap_eV": 3.82, "vacuum_rise_from_far_to_facing_side_eV": 0.0, "before_relaxing": {"symbols": ["S", "Ga", "Ga", "S"], "cell": [[3.4958, 0.0, 0.0], [-1.7479, 3.027452, 0.0], [0.0, 0.0, 18.517846]], "positions": [[0.0, 2.018301, 7.0], [0.0, 0.0, 8.038923], [0.0, 0.0, 10.478923], [0.0, 2.018301, 11.517846]]}, "relaxed": {"symbols": ["S", "Ga", "Ga", "S"], "cell": [[3.574396, 0.0, 0.0], [-1.787198, 3.095518, 0.0], [0.0, 0.0, 18.595889]], "positions": [[-0.0, 2.063679, 7.0], [-0.0, 0.0, 8.078039], [-0.0, 0.0, 10.51785], [-0.0, 2.063679, 11.595889]]}}, "alignment": "type I, with both carriers lowest in Mo₀.₇₅W₀.₂₅Se₂", "barriers_from_first_into_second_eV": {"electron": 0.236, "hole": 1.285}, "stack": {"principal_strains": [[-0.0129, -0.0129], [0.0134, 0.0134]], "spacing_A": 3.518, "rigid_binding_meV_per_A2": 14.74, "rise_of_second_sheet_by_the_dipole_eV": -0.035, "before_relaxing": {"symbols": ["Se", "Mo", "Se", "Se", "Mo", "Se", "Se", "Mo", "Se", "Se", "W", "Se", "Se", "Mo", "Se", "Se", "Mo", "Se", "Se", "Mo", "Se", "Se", "W", "Se", "Se", "Mo", "Se", "Se", "Mo", "Se", "Se", "Mo", "Se", "Se", "W", "Se", "Se", "Mo", "Se", "Se", "Mo", "Se", "Se", "Mo", "Se", "Se", "W", "Se", "S", "Ga", "Ga", "S", "S", "Ga", "Ga", "S", "S", "Ga", "Ga", "S", "S", "Ga", "Ga", "S", "S", "Ga", "Ga", "S", "S", "Ga", "Ga", "S", "S", "Ga", "Ga", "S", "S", "Ga", "Ga", "S", "S", "Ga", "Ga", "S", "S", "Ga", "Ga", "S", "S", "Ga", "Ga", "S", "S", "Ga", "Ga", "S", "S", "Ga", "Ga", "S"], "cell": [[13.060492, 0.0, 0.0], [-6.530245, 11.310718, 0.0], [0.0, 0.0, 25.25885]], "positions": [[0.001035, 1.885717, 7.00189], [-3.260612, 5.652755, 8.661981], [0.001035, 1.885717, 10.322072], [-1.632561, 4.712799, 7.0], [-1.632561, 2.832888, 8.661981], [-1.632561, 4.712799, 10.323961], [3.264088, 1.885717, 7.00189], [-0.004511, 5.652755, 8.661981], [3.264088, 1.885717, 10.322072], [1.632561, 4.711604, 7.00189], [1.632561, 2.827679, 8.661981], [1.632561, 4.711604, 10.322072], [-3.264087, 7.541076, 7.00189], [-6.525735, 11.308114, 8.661981], [-3.264087, 7.541076, 10.322072], [-4.897684, 10.368158, 7.0], [-4.897684, 8.488247, 8.661981], [-4.897684, 10.368158, 10.323961], [-0.001035, 7.541076, 7.00189], [-3.269634, 11.308114, 8.661981], [-0.001035, 7.541076, 10.322072], [-1.632561, 10.366963, 7.00189], [-1.632561, 8.483038, 8.661981], [-1.632561, 10.366963, 10.322072], [6.531281, 1.885717, 7.00189], [3.269634, 5.652755, 8.661981], [6.531281, 1.885717, 10.322072], [4.897685, 4.712799, 7.0], [4.897685, 2.832888, 8.661981], [4.897685, 4.712799, 10.323961], [9.794334, 1.885717, 7.00189], [6.525735, 5.652755, 8.661981], [9.794334, 1.885717, 10.322072], [8.162807, 4.711604, 7.00189], [8.162807, 2.827679, 8.661981], [8.162807, 4.711604, 10.322072], [3.266159, 7.541076, 7.00189], [0.004511, 11.308114, 8.661981], [3.266159, 7.541076, 10.322072], [1.632562, 10.368158, 7.0], [1.632562, 8.488247, 8.661981], [1.632562, 10.368158, 10.323961], [6.529211, 7.541076, 7.00189], [3.260612, 11.308114, 8.661981], [6.529211, 7.541076, 10.322072], [4.897685, 10.366963, 7.00189], [4.897685, 8.483038, 8.661981], [4.897685, 10.366963, 10.322072], [9.351879, 1.330073, 18.25885], [10.858859, 2.780166, 17.180811], [10.858859, 2.780166, 14.741], [9.351879, 1.330073, 13.662961], [6.840246, 3.940239, 18.25885], [8.347226, 5.390331, 17.180811], [8.347226, 5.390331, 14.741], [6.840246, 3.940239, 13.662961], [5.835593, 0.460018, 18.25885], [7.342573, 1.91011, 17.180811], [7.342573, 1.91011, 14.741], [5.835593, 0.460018, 13.662961], [4.328613, 6.550405, 18.25885], [5.835593, 8.000497, 17.180811], [5.835593, 8.000497, 14.741], [4.328613, 6.550405, 13.662961], [3.32396, 3.070184, 18.25885], [4.83094, 4.520276, 17.180811], [4.83094, 4.520276, 14.741], [3.32396, 3.070184, 13.662961], [-4.210939, 10.900681, 18.25885], [3.826286, 1.040055, 17.180811], [3.826286, 1.040055, 14.741], [-4.210939, 10.900681, 13.662961], [1.81698, 9.16057, 18.25885], [3.323961, 10.610662, 17.180811], [3.323961, 10.610662, 14.741], [1.81698, 9.16057, 13.662961], [0.812327, 5.680349, 18.25885], [2.319307, 7.130442, 17.180811], [2.319307, 7.130442, 14.741], [0.812327, 5.680349, 13.662961], [-0.192327, 2.200129, 18.25885], [1.314654, 3.650221, 17.180811], [1.314654, 3.650221, 14.741], [-0.192327, 2.200129, 13.662961], [5.333267, 10.030625, 18.25885], [0.31, 0.17, 17.180811], [0.31, 0.17, 14.741], [5.333267, 10.030625, 13.662961], [-1.699306, 8.290515, 18.25885], [-0.192326, 9.740607, 17.180811], [-0.192326, 9.740607, 14.741], [-1.699306, 8.290515, 13.662961], [10.356532, 4.810294, 18.25885], [-1.196979, 6.260386, 17.180811], [-1.196979, 6.260386, 14.741], [10.356532, 4.810294, 13.662961], [7.8449, 7.42046, 18.25885], [-3.708612, 8.870552, 17.180811], [-3.708612, 8.870552, 14.741], [7.8449, 7.42046, 13.662961]]}, "relaxed": {"symbols": ["Se", "Mo", "Se", "Se", "Mo", "Se", "Se", "Mo", "Se", "Se", "W", "Se", "Se", "Mo", "Se", "Se", "Mo", "Se", "Se", "Mo", "Se", "Se", "W", "Se", "Se", "Mo", "Se", "Se", "Mo", "Se", "Se", "Mo", "Se", "Se", "W", "Se", "Se", "Mo", "Se", "Se", "Mo", "Se", "Se", "Mo", "Se", "Se", "W", "Se", "S", "Ga", "Ga", "S", "S", "Ga", "Ga", "S", "S", "Ga", "Ga", "S", "S", "Ga", "Ga", "S", "S", "Ga", "Ga", "S", "S", "Ga", "Ga", "S", "S", "Ga", "Ga", "S", "S", "Ga", "Ga", "S", "S", "Ga", "Ga", "S", "S", "Ga", "Ga", "S", "S", "Ga", "Ga", "S", "S", "Ga", "Ga", "S", "S", "Ga", "Ga", "S"], "cell": [[13.060492, 0.0, 0.0], [-6.530245, 11.310718, 0.0], [0.0, 0.0, 25.433246]], "positions": [[0.001282, 1.884712, 7.0], [-3.259013, 5.65297, 8.682606], [0.001559, 1.881137, 10.343992], [-1.632089, 4.715328, 7.0016], [-1.630098, 2.834218, 8.674047], [-1.624745, 4.711261, 10.356908], [3.267041, 1.884055, 7.00516], [-0.001405, 5.653237, 8.681092], [3.264266, 1.878447, 10.355628], [1.63467, 4.713939, 7.004777], [1.635103, 2.826066, 8.677465], [1.634941, 4.708194, 10.356981], [-3.264566, 7.539159, 7.006344], [-6.526879, 11.306312, 8.672922], [-3.265795, 7.539559, 10.361085], [-4.897314, 10.366214, 7.000354], [-4.89893, 8.485378, 8.680218], [-4.903134, 10.363611, 10.35322], [2e-06, 7.541112, 7.007401], [-3.270247, 11.305223, 8.679779], [0.001523, 7.540844, 10.362288], [-1.631671, 10.367454, 7.006457], [-1.632986, 8.482109, 8.683904], [-1.635696, 10.366126, 10.361449], [6.529529, 1.884818, 7.006068], [3.270141, 5.653104, 8.683628], [6.53197, 1.887883, 10.360257], [4.897216, 4.713016, 7.004812], [4.897876, 2.832159, 8.683094], [4.898234, 4.711223, 10.364082], [9.794301, 1.886869, 7.002554], [6.525488, 5.652462, 8.683562], [9.800553, 1.890081, 10.348325], [8.163422, 4.714539, 7.005927], [8.162538, 2.830087, 8.680578], [8.165568, 4.714606, 10.359833], [3.263591, 7.539212, 7.005475], [0.00266, 11.309512, 8.683081], [3.261759, 7.544615, 10.359273], [1.629735, 10.368769, 7.002423], [1.631541, 8.489936, 8.68231], [1.632375, 10.373987, 10.358824], [6.529412, 7.539088, 7.006026], [3.258668, 11.310888, 8.675223], [6.525016, 7.541894, 10.357104], [4.89647, 10.367648, 7.000577], [4.894624, 8.483526, 8.679014], [4.892452, 10.3727, 10.346269], [9.353, 1.329214, 18.43161], [10.858434, 2.779949, 17.373021], [10.85685, 2.780153, 14.932137], [9.349587, 1.325081, 13.87936], [6.839773, 3.940324, 18.433204], [8.346956, 5.389569, 17.373783], [8.345882, 5.388919, 14.929611], [6.837679, 3.938454, 13.870894], [5.835083, 0.45898, 18.431419], [7.344387, 1.909647, 17.374293], [7.339952, 1.908378, 14.93178], [5.836252, 0.458261, 13.870359], [4.327169, 6.551319, 18.433216], [5.835488, 7.999919, 17.374962], [5.837594, 7.997081, 14.931561], [4.33105, 6.548943, 13.870419], [3.326591, 3.071852, 18.433185], [4.831999, 4.522418, 17.37343], [4.831164, 4.522571, 14.930507], [3.325985, 3.075259, 13.872389], [-4.210585, 10.903781, 18.431429], [3.828094, 1.044104, 17.37362], [3.829271, 1.043687, 14.932075], [-4.205238, 10.907902, 13.877926], [1.819193, 9.1587, 18.431952], [3.325102, 10.608092, 17.373447], [3.323688, 10.60733, 14.931415], [1.818279, 9.154004, 13.872017], [0.810571, 5.68088, 18.431786], [2.318161, 7.127746, 17.373091], [2.318228, 7.128557, 14.929054], [0.806896, 5.682552, 13.870801], [-0.192683, 2.198907, 18.430708], [1.316199, 3.650939, 17.373564], [1.316102, 3.655088, 14.930223], [-0.195045, 2.203214, 13.885146], [5.33278, 10.031465, 18.432246], [0.309866, 0.170951, 17.373469], [0.313096, 0.171162, 14.932647], [5.337842, 10.02822, 13.882499], [-1.698814, 8.290728, 18.432869], [-0.192308, 9.739446, 17.374656], [-0.192733, 9.740168, 14.931062], [-1.698766, 8.292283, 13.869], [-2.704445, 4.809269, 18.433246], [-1.199473, 6.25992, 17.372688], [-1.199768, 6.261459, 14.92852], [-2.709895, 4.809418, 13.874137], [7.844738, 7.420386, 18.432434], [-3.710734, 8.871725, 17.374306], [-3.708414, 8.868941, 14.929731], [7.847852, 7.420714, 13.86937]]}}, "notes_on_the_results": {"warnings": ["One barrier is too near zero for this method to settle the type of alignment."]}, "run_times": ["r²SCAN+rVV10 relaxation of a free sheet in VASP, on 5×5 k-points (12 atoms): 1,054 s on 16 vCPUs (AMD EPYC).", "r²SCAN and HSE06 bands of a free sheet in VASP, on 6×6 k-points (12 atoms): 244 s on 60 vCPUs (AMD EPYC).", "r²SCAN bands of a free sheet with spin–orbit coupling in VASP, on 6×6 k-points (12 atoms): 216 s on 60 vCPUs (AMD EPYC).", "r²SCAN+rVV10 relaxation of a free sheet in VASP, on 9×9 k-points (4 atoms): 364 s on 16 vCPUs (AMD EPYC).", "r²SCAN and HSE06 bands of a free sheet in VASP, on 18×18 k-points (4 atoms): 616 s on 16 vCPUs (AMD EPYC).", "r²SCAN bands of a free sheet with spin–orbit coupling in VASP, on 36×36 k-points (4 atoms): 1,015 s on 16 vCPUs (AMD EPYC).", "r²SCAN+rVV10 search for the stack's spacing in VASP, on 2×2 k-points (100 atoms): 3,666 s on 60 vCPUs (AMD EPYC).", "r²SCAN+rVV10 relaxation of the stack in VASP, on 2×2 k-points (100 atoms): 3,266 s on 60 vCPUs (Intel Xeon).", "r²SCAN+rVV10 energy and dipole of the stack in VASP, on 2×2 k-points (100 atoms): 1,917 s on 60 vCPUs (Intel Xeon).", "r²SCAN+rVV10 energy and dipole of the stack's lower sheet in VASP, on 2×2 k-points (48 atoms): 497 s on 60 vCPUs (Intel Xeon).", "r²SCAN+rVV10 energy and dipole of the stack's upper sheet in VASP, on 2×2 k-points (52 atoms): 818 s on 60 vCPUs (AMD EPYC)."]}